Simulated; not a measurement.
{"formula": "CdS", "space_group": "F-43m", "property": "a dopant's or impurity's charge states, levels and formation energy", "of": {"defect": "Ce on Cd's site"}, "series": ["Guests on Cd's site in CdS (F-43m)", "Ce on Cd's site in different crystals"], "results": {"r²SCAN": {"method": {"name": "r²SCAN supercell at one k-point, searched from several starting structures in PBEsol, corrected for its size, and set against HSE06's band edges, with the energies of the states that are stable or nearly so from a larger supercell of 128 atoms", "program": "VASP 6.6.1 for the supercells and the alignment of the band edges, and our DFT code for the host's permittivities, gap in HSE06 and competing phases, with our own scripts for the search, the relaxations and the size correction", "known_error": "Levels of a 4f shell weren't checked against measurement. In r²SCAN, Eu's lay 1.1 and 2.9 eV nearer the valence band, in two crystals, than an empirical model of spectra puts them. Formation energies were checked only for 8 interstitial 3d metals in Si, and were 0.43 eV (16%) from measured ones on average, and mostly too low.", "formation_energies": "They are VASP's, all lowered by 0.02 eV, which is our DFT code's difference from it on single points at a charge of +1, each with its own elements. That is because VASP's PAW files here are lighter."}, "values": {"host_band_gap_in_HSE06_eV": 2.11, "stable_charges": [2, 1, 0], "further_charges_may_be_stable": true, "transition_levels": [{"charges": "+2/+1", "above_valence_band_eV": 0.09, "below_conduction_band_eV": 2.02}, {"charges": "+1/0", "above_valence_band_eV": null, "below_conduction_band_eV": null}], "formation_energy_with_fermi_level_at_valence_band_top_eV": {"+2": -0.61, "+1": -0.52, "0": null}, "formation_energy_with_fermi_level_in_mid_gap_eV": 0.53, "growth_for_these_energies": {"favours_the_defect": "most", "chemical_potentials_from_elements_at_0_K_eV": {"Ce": -3.67, "Cd": 0.0}, "in_equilibrium_with": ["elemental Cd", "solid Ce₂S₃ from the Materials Project"]}, "unpaired_electrons": {"+2": 0, "+1": 1}}, "bader_charges": {"method": "Bader's partition of r²SCAN's density in our DFT code, on VASP's structures and spins, in units of e. They are usually much smaller than formal charges.", "by_the_cell's_charge": {"+2": {"guest": 2.0, "atom_that_it_replaces": 0.94, "nearest_neighbours": [{"element": "S", "count": 4, "mean_charge": -0.98, "in_the_perfect_crystal": -0.94}]}, "+1": {"guest": 1.88, "atom_that_it_replaces": 0.94, "nearest_neighbours": [{"element": "S", "count": 4, "mean_charge": -1.04, "in_the_perfect_crystal": -0.94}]}}}, "second_code": {"method": "Our DFT code repeated the stable states in r²SCAN as single points on VASP's structures and spins, with its own PAW files and its own energies of the elements. It then searched each for a lower electronic state, with the spin free and the atoms held. The structures, the band edges, any change in a larger supercell and any hydrogen-like estimate are taken from the first calculation, so those aren't checked.", "levels_above_valence_band": {"(+2/+1)": {"VASP_eV": 0.09, "dft_eV": 0.07, "difference_as_percent_of_the_gap": -0.9}}, "formation_energy_from_the_elements_in_mid_gap": {"VASP_eV": -3.12, "dft_eV": -3.14, "difference_as_percent": -0.5}, "search_by_charge": {"+2": "It found no state more than 0.05 eV lower.", "+1": "It found no state more than 0.05 eV lower."}}, "g0w0": {"method": "Our DFT code ran G₀W₀ from r²SCAN, without spin–orbit coupling, on the host's own cell, with a k-mesh of 4×4×4, and on the defect's closed shells, with the supercell's 54 sites and one k-point. A closed shell's quasiparticle gives the level with the atoms held, and our own code corrects that for the cell's size, taking its charge as a point. VASP's energy of the relaxation that follows is added where an electron leaves, and subtracted where one arrives. A level that takes several electrons at once is the mean of its steps. These levels weren't converged in the cell's size or checked against measurements, and a d or f level can depend strongly on the functional from which G₀W₀ starts.", "host's_gap_eV": 2.37, "levels": {"(+2/+1)": {"r²SCAN's_level_as_percent_of_HSE06's_gap": 4, "no_value_in_G₀W₀": "No quasiparticle is mainly that orbital."}}}}, "HSE06": {"method": {"name": "HSE06 supercell at one k-point, with the atoms relaxed from where r²SCAN left them after a search in PBEsol, and corrected for its size, with r²SCAN's changes of energy in a larger supercell of 128 atoms", "program": "Our DFT code, after the semilocal runs in VASP 6.6.1, with our own scripts for the search, the relaxations and the size correction", "known_error": "Levels of a 4f shell weren't checked against measurement. In r²SCAN, Eu's lay 1.1 and 2.9 eV nearer the valence band, in two crystals, than an empirical model of spectra puts them."}, "values": {"host_band_gap_eV": 2.11, "stable_charges": [1, 0], "further_charges_may_be_stable": true, "transition_levels": [{"charges": "+1/0", "above_valence_band_eV": null, "below_conduction_band_eV": null}]}}, "DD-RSH-CAM": {"method": {"name": "DD-RSH-CAM supercell at one k-point, with the atoms relaxed from where r²SCAN left them after a search in PBEsol, and corrected for its size, with r²SCAN's changes of energy in a larger supercell of 128 atoms", "program": "Our DFT code, after the semilocal runs in VASP 6.6.1, with our own scripts for the search, the relaxations and the size correction", "known_error": "Levels of a 4f shell weren't checked against measurement. In r²SCAN, Eu's lay 1.1 and 2.9 eV nearer the valence band, in two crystals, than an empirical model of spectra puts them."}, "values": {"host_band_gap_eV": 2.68, "stable_charges": [1, 0], "further_charges_may_be_stable": true, "transition_levels": [{"charges": "+1/0", "above_valence_band_eV": null, "below_conduction_band_eV": null}]}}}, "agreement": "The functionals r²SCAN, HSE06 and DD-RSH-CAM agree that this defect can turn positive (a donor level), but not on its charges: in r²SCAN it is stable at a charge of +2, +1 and 0; in HSE06 and DD-RSH-CAM at +1 and 0. A level counts here however deep it is, and needn't dope the crystal. Further charges may be stable in each. No level has a value in two of them. Levels that aren't settled in r²SCAN, HSE06 and DD-RSH-CAM are left out of this comparison, and may differ more. These results aren't independent: the hybrids start from r²SCAN's structures and spins, or from each other's, and try no other charge, and r²SCAN takes HSE06's band edges.", "formation_energy_from_the_elements_in_mid_gap": {"about": "The guest comes from its element at 0 K, and any atom that it replaces returns to its own, so no compound limits their chemical potentials. The Fermi level is in the middle of HSE06's gap, and each method has its own lowest charge there. The elements have r²SCAN's structures and magnetic orders in each method, but for weak moments and moves worth under 0.05 eV, and any change that r²SCAN found in a larger supercell is added in each. Unless it's noted otherwise, the r²SCAN and rev-vdW-DF2 values are VASP's, shifted by our DFT code's difference from it on single points in r²SCAN. The HSE06 value comes from the same code and supercells as its levels, with no dispersion forces. The rev-vdW-DF2 value comes from single points in VASP on r²SCAN's structures and spins, at each charge within 0.5 eV of the lowest in r²SCAN. HSE06's and rev-vdW-DF2's formation energies haven't been checked against measurements.", "r²SCAN": {"program": "VASP, shifted towards our DFT code", "charge": 1, "energy_eV": -3.14}, "HSE06": {"no_value": "It isn't settled in this method."}, "rev-vdW-DF2": {"program": "VASP, shifted towards our DFT code", "charge": 1, "energy_eV": -2.45}, "agreement": {"on_the_sign": "they agree", "spread_eV": 0.69, "spread_as_percent_of_the_mean_size": 25}}, "explaining_quantities": {"about": "These are for the first supercell, and the charges that came out stable, except those whose energy is only an estimate. Each functional relaxes from the last one's structure, and stops once it's predicted to gain under 8 meV more (16 in r²SCAN, after its first step), so distances may be a few hundredths of an Å off its own minimum, or still the last one's. One k-point can split bonds that should be equal, by as much as 6% for a soft centre in a narrow gap, and so a splitting of that size doesn't show a real distortion. A guest's move off its site may be false too. Orbitals are Kohn–Sham ones at the supercell's one k-point, which misses the band edges, and count from that functional's own valence-band top with no correction for the cell's charge, so they aren't transition levels. The nearest atoms needn't all be bonded.", "host_band_edges_on_r²SCAN's_structure_with_the_mean_potentials_aligned": {"r²SCAN": {"valence_band_top_eV": 0.0, "conduction_band_bottom_eV": 1.53}, "HSE06": {"valence_band_top_eV": -0.39, "conduction_band_bottom_eV": 1.72}}, "host_static_permittivity_in_r²SCAN_principal_values": [9.1, 9.1, 9.1], "r²SCAN": {"moments_and_shares": "within VASP's atomic spheres", "nearest_atoms_of_the_replaced_atom_Å": {"S": [2.54, 2.54, 2.55, 2.55]}, "by_charge": {"+2": {"no_atom_moved_in_this_functional": true, "nearest_atoms_Å": {"S": [2.62, 2.62, 2.63, 2.63]}, "guest_off_its_site_Å": 0.07, "largest_move_of_a_host_atom_Å": 0.12, "the_cell's_moment_μB": 0, "highest_filled_orbital": {"eV": -0.18, "percent_on_the_guest": 3}, "lowest_empty_orbital": {"eV": 0.14, "percent_on_the_guest": 98}}, "+1": {"nearest_atoms_Å": {"S": [2.7, 2.7, 2.7, 2.7]}, "guest_off_its_site_Å": 0.08, "largest_move_of_a_host_atom_Å": 0.2, "the_cell's_moment_μB": 1, "moment_on_the_guest_μB": 0.98, "highest_filled_orbital": {"eV": 1.07, "percent_on_the_guest": 99}, "lowest_empty_orbital": {"eV": 2.04, "percent_on_the_guest": 91}}}}, "HSE06": {"moments_and_shares": "Hirshfeld's and Voronoi's, in our DFT code", "nearest_atoms_of_the_replaced_atom_Å": {"S": [2.54, 2.54, 2.55, 2.55]}, "by_charge": {"+1": {"is_settled": false, "no_atom_moved_in_this_functional": true, "nearest_atoms_Å": {"S": [2.7, 2.7, 2.7, 2.7]}, "guest_off_its_site_Å": 0.08, "largest_move_of_a_host_atom_Å": 0.2, "the_cell's_moment_μB": 1, "moment_on_the_guest_μB": 1.01, "highest_filled_orbital": {"eV": -0.18, "percent_on_the_guest": 0}, "lowest_empty_orbital": {"eV": 2.99, "percent_on_the_guest": 4}}}}, "DD-RSH-CAM": {"moments_and_shares": "Hirshfeld's and Voronoi's, in our DFT code", "nearest_atoms_of_the_replaced_atom_Å": {"S": [2.54, 2.54, 2.55, 2.55]}, "by_charge": {"+1": {"is_settled": false, "nearest_atoms_Å": {"S": [2.7, 2.7, 2.72, 2.73]}, "guest_off_its_site_Å": 0.11, "largest_move_of_a_host_atom_Å": 0.21, "the_cell's_moment_μB": 1, "moment_on_the_guest_μB": 1.01, "highest_filled_orbital": {"eV": -0.19, "percent_on_the_guest": 0}, "lowest_empty_orbital": {"eV": 3.62, "percent_on_the_guest": 2}}}}}, "structure": {"host": {"relaxed_in": "r²SCAN", "relaxed_by": "our DFT code", "cell": {"a": 5.878}, "sites": [["Cd", "4a", 0, 0, 0], ["S", "4c", 0.25, 0.25, 0.25]], "starting_structure": "a measured one from the Crystallography Open Database"}, "defect_in_r²SCAN": {"supercell_vectors_Å": [[-8.816, 0.0, 8.816], [0.0, 8.816, 8.816], [-8.816, 8.816, 0.0]], "the_16_nearest_atoms_from_the_guest_by_charge_Å": {"+2": [["S", -1.49, 1.56, -1.49], ["S", -1.54, -1.47, 1.53], ["S", 1.53, -1.46, -1.55], ["S", 1.49, 1.57, 1.48], ["Cd", 3.01, -2.93, 0.03], ["Cd", 0.04, -2.94, 3.0], ["Cd", -3.01, -2.94, -0.05], ["Cd", -0.04, -2.93, -3.02], ["Cd", 3.0, 0.03, 2.99], ["Cd", -3.0, 0.03, -3.01], ["Cd", -3.01, 0.12, 3.0], ["Cd", 3.01, 0.12, -3.02], ["Cd", -0.05, 3.08, 2.99], ["Cd", -3.0, 3.07, 0.04], ["Cd", 3.0, 3.07, -0.07], ["Cd", 0.05, 3.07, -3.01]], "+1": [["S", -1.53, 1.6, -1.54], ["S", -1.6, -1.51, 1.57], ["S", 1.53, 1.62, 1.53], ["S", 1.58, -1.51, -1.6], ["Cd", 0.01, -2.92, 2.99], ["Cd", 3.0, -2.92, 0.01], ["Cd", -3.02, -2.92, -0.04], ["Cd", -0.03, -2.92, -3.02], ["Cd", 2.98, 0.06, 2.97], ["Cd", -2.99, 0.06, -2.99], ["Cd", -3.01, 0.11, 2.98], ["Cd", 2.99, 0.11, -3.01], ["Cd", -0.04, 3.06, 2.96], ["Cd", 2.97, 3.06, -0.05], ["Cd", -2.98, 3.06, 0.02], ["Cd", 0.02, 3.05, -2.99]]}}}, "notes": {"on all the methods": ["Charges from +2 to 0 were calculated, in a supercell of 54 atoms whose images lie 12.5 Å apart. There, at one mean-value k-point, away from Γ, VASP relaxed 19 defect structures with PBEsol, and then, with r²SCAN, the best at each charge that the defect held. A relaxation stops, often at its first step in the second functional, once it is predicted to gain under 4 meV more in the first or 8 meV in the second (16 after its first step), and that gain is counted. One that runs out of steps may have up to 50 meV left. The size correction (after Kumagai and Oba) uses a static permittivity of 9.1. Of the structures in PBEsol, 8 began from random distortions, at charges of +2 and +1. Where PBEsol left other forms near the best there, the lowest few were relaxed in r²SCAN too. That stage found no clearly lower state that is counted.", "Only the nearest neighbours are listed, so longer bonds may be left out.", "Every value leaves out spin–orbit coupling, which in r²SCAN narrows the host's gap by 0.02 eV (1%).", "The host was relaxed with its symmetry kept. On a coarser k-mesh that both codes took, VASP's gap with the supercell's PAW files differs from our DFT code's in HSE06 by −0.006 eV (−0.3%), and in DD-RSH-CAM by +0.008 eV (+0.3%).", "DD-RSH-CAM's share of exact exchange comes from the electronic permittivity in r²SCAN, and wasn't made self-consistent. Fitted to the screening in the random-phase approximation on r²SCAN's bands, its inverse range is 1.23 Å⁻¹.", "The search can still miss a lower structure. In 91 settled defects of a random sample, twelve further random starting structures at each charge that they held lowered the least energy at some Fermi level by over 0.1 eV in 11, in r²SCAN's first supercell. The median of those falls was 0.4 eV (17% of the gap), and the largest 1.9 eV. Counting unstable charges too, 27 of 424 states fell by over 0.1 eV. This record's values include no such further random structures.", "To scale any error here, 0.1 eV is 4.7% of this crystal's gap in HSE06. The tests and other runs of ours that the methods' notes cite mostly used earlier builds of the programs."], "on r²SCAN": ["Aligned by the mean electrostatic potential, HSE06's valence-band top lies 0.39 eV below r²SCAN's, and its conduction-band bottom 0.19 eV above r²SCAN's, whose gap is 1.53 eV with the supercell's settings. Unless it is said below, a deep level stays put while those edges move, so its depth changes by that edge's shift.", "With r²SCAN, VASP also relaxed the states that are stable or nearly so in a larger supercell, of 128 atoms whose images lie 16.6 Å apart, and corrected them likewise. That changed their energies by +0.06 eV at +2 and +0.03 eV at +1. The results include those changes, while the structures are the first cell's. Any other charge takes the change of the nearest one that was repeated. Counting from the valence-band top, the first cell alone gave (+2/+1) at 0.11 eV; (+1/0) not settled.", "The level (+1/0) isn't given: a further electron may well be held like the one before it, but this method can't show how deeply. It isn't known whether the defect can turn negative.", "At a charge of +2, it has 4 S at 2.63 Å, where Cd had 4 S at 2.55 Å. At a charge of +1, with one unpaired electron and 97% of the atoms' spin on one Ce, it has 4 S at 2.70 Å, where Cd had 4 S at 2.55 Å.", "Where Ce has a partly filled d or f shell, its levels are less sure, since r²SCAN misplaces such a shell. Spin–orbit coupling is left out, though it is strong in the f shell of Ce. That near the valence-band top, and at so high a charge, (+2/+1) may not lie in the gap at all, given the error of the correction for the cell's size.", "These further numbers aren't settled. By r²SCAN's own states, at +2, +1 and 0, (+1/0) lies 0.68 eV inside the conduction band. A carrier in a wide orbital is counted from its band edge there, and moves with it from r²SCAN to HSE06. The energy of so spread an electron depends on the cell. At its one k-point, the perfect crystal's lowest empty level lies 0.88 eV above the conduction-band bottom.", "These numbers aren't settled, and are only for information. With the Fermi level at the valence-band top, the formation energy came out at 1.56 eV or less at a charge of 0. A bound isn't a run's energy, but that of the next charge with a weakly bound carrier added.", "With the Fermi level less than 0.52 eV above the valence-band top its energy is below zero, so it would form until it had pushed the Fermi level back.", "The level (+2/+1) lies inside r²SCAN's own valence band, and would leave the gap if it moved with that edge to HSE06's.", "The chemical potentials rest on energies at 0 K in r²SCAN, by our DFT code, of the elements, the host and any competing phases, each relaxed within its symmetry and searched for lower magnetic states in small cells. Those phases were picked from lists of known and predicted crystals by earlier calculations and learned potentials' estimates, so one may have been missed. Unmeasured cells that seem to be only the host with a little of the guest weren't counted."], "on HSE06": ["Our DFT code then relaxed the perfect cell and three of the defect's structures in HSE06, on the same lattice. The perfect cell's atoms hardly moved. The valence-band top is the perfect cell's highest level, moved by HSE06's step from its k-point to the true top, and the gap of 2.1 eV is HSE06's by our DFT code.", "At each structure's end our DFT code searched for a lower electronic state, with the net spin free. The atoms were held in that search, so it can miss a state that is lower only once they have moved. For the states that count it found none more than 0.03 eV lower.", "With r²SCAN, VASP also relaxed the states that are stable or nearly so in a larger supercell, of 128 atoms whose images lie 16.6 Å apart, and corrected them likewise. That changed their energies by +0.06 eV at +2 and +0.03 eV at +1. HSE06 wasn't run in that cell, and its energies at those charges are given the same changes. Any other charge takes the change of the nearest one that was repeated.", "As the Fermi level rises through the gap, the defect's charge goes from +1 to 0. (+1/0) isn't settled: at a charge of 0, a further electron may well be held like the one before it, but this method can't show by how much. It isn't known whether the defect can turn negative.", "Counting from the valence-band top, the study from r²SCAN's energies, in the same gap, has (+2/+1) at 0.09 eV; (+1/0) not settled.", "At a charge of +1, with one unpaired electron and 99% of the atoms' spin on one Ce, it has 4 S at 2.70 Å, where Cd had 4 S at 2.55 Å.", "In HSE06 some of the charge is in a band at a charge of 0, so that state is left out.", "The defect's own relaxation in HSE06 gained 0.05 eV at +2 and 0.00 eV at +1.", "Where Ce has a partly filled d or f shell, its levels are less sure, since its starting structures and spins come from semilocal functionals, and a hybrid too can misplace such a shell. Spin–orbit coupling is left out, though it is strong in the f shell of Ce.", "These further numbers aren't settled. A state at a charge of 0 isn't counted, since some of the charge is in a band. If it is counted, then by HSE06's own states, at +2, +1 and 0, (+1/0) lies 0.64 eV inside the conduction band. The energy of so spread an electron depends on the cell. At its one k-point, the perfect crystal's lowest empty level lies 0.92 eV above the conduction-band bottom, and the electron gains up to 0.10 eV by exchange with itself."], "on DD-RSH-CAM": ["Our DFT code then relaxed the perfect cell and three of the defect's structures in DD-RSH-CAM, on the same lattice. The perfect cell's atoms hardly moved. The valence-band top is the perfect cell's highest level, moved by DD-RSH-CAM's step from its k-point to the true top, and the gap of 2.7 eV is DD-RSH-CAM's by our DFT code. DD-RSH-CAM's share of exact exchange falls from 100% at short range to 18% at long range, which is the inverse of the crystal's electronic permittivity, and is half way between at 0.4 Å.", "At each structure's end our DFT code searched for a lower electronic state, with the net spin free. The atoms were held in that search, so it can miss a state that is lower only once they have moved. For the states that count it found none more than 0.03 eV lower.", "With r²SCAN, VASP also relaxed the states that are stable or nearly so in a larger supercell, of 128 atoms whose images lie 16.6 Å apart, and corrected them likewise. That changed their energies by +0.06 eV at +2 and +0.03 eV at +1. DD-RSH-CAM wasn't run in that cell, and its energies at those charges are given the same changes. Any other charge takes the change of the nearest one that was repeated.", "As the Fermi level rises through the gap, the defect's charge goes from +1 to 0. (+1/0) isn't settled: at a charge of 0, a further electron may well be held like the one before it, but this method can't show by how much. It isn't known whether the defect can turn negative.", "Counting from the valence-band top, the study from r²SCAN's energies, in HSE06's gap of 2.1 eV, has (+2/+1) at 0.09 eV; (+1/0) not settled. That puts (+2/+1) 2.02 eV below HSE06's conduction-band bottom.", "At a charge of +1, with one unpaired electron and 99% of the atoms' spin on one Ce, it has 4 S at 2.70 to 2.73 Å, where Cd had 4 S at 2.55 Å.", "In DD-RSH-CAM some of the charge is in a band at a charge of 0, so that state is left out.", "The defect's own relaxation in DD-RSH-CAM gained 0.11 eV at +2 and 0.00 eV at +1.", "Where Ce has a partly filled d or f shell, its levels are less sure, since its starting structures and spins come from semilocal functionals, and a hybrid too can misplace such a shell. Spin–orbit coupling is left out, though it is strong in the f shell of Ce.", "These further numbers aren't settled. A state at a charge of 0 isn't counted, since some of the charge is in a band. If it is counted, then by DD-RSH-CAM's own states, at +2, +1 and 0, (+1/0) lies 0.48 eV inside the conduction band. The energy of so spread an electron depends on the cell. At its one k-point, the perfect crystal's lowest empty level lies 0.96 eV above the conduction-band bottom, and the electron gains up to 0.29 eV by exchange with itself."]}, "run_times": ["HSE06 single point, with a search for lower states, in our DFT code (54 atoms): 143 s on 8 vCPUs (AMD EPYC).", "HSE06 relaxation, with a search for lower states, in our DFT code, 4 runs (54 atoms): 67 to 2,035 s each on 8 vCPUs (AMD EPYC).", "HSE06 band edges of the host in our DFT code (2 atoms): 5 s on 16 vCPUs (AMD EPYC).", "DD-RSH-CAM single point, with a search for lower states, in our DFT code (54 atoms): 201 s on 8 vCPUs (AMD EPYC).", "DD-RSH-CAM relaxation, with a search for lower states, in our DFT code, 4 runs (54 atoms): 152 to 5,487 s each on 8 vCPUs (AMD EPYC).", "DD-RSH-CAM band edges of the host in our DFT code (2 atoms): 7 s on 16 vCPUs (AMD EPYC).", "HSE06 single point of a reference in our DFT code, 2 runs (1 to 2 atoms): 15 to 17 s each on 8 vCPUs (AMD EPYC).", "r²SCAN single point, with a search for lower states, in our DFT code, 3 runs (54 atoms): 43 to 289 s each on 8 vCPUs (AMD EPYC).", "r²SCAN single point of a reference in our DFT code, 2 runs (1 to 2 atoms): 5 to 6 s each on 8 vCPUs (AMD EPYC).", "G₀W₀ of the host in our DFT code (2 atoms): 7 s on 16 vCPUs (AMD EPYC).", "G₀W₀ of a doped supercell in our DFT code (54 atoms): 183 s on 16 vCPUs (Intel Xeon)."]}